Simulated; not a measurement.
{"formula": "SrCoRhO6", "space_group": "P1", "property": "magnetic ordering temperature, exchange couplings and magnons", "method": {"name": "r²SCAN+U (U = 2.3 eV on Co) fit to collinear orders' energies, with a classical Monte Carlo", "program": "The DFT code and UppASD 6.0.2", "known_error": "On oxides and fluorides with a U it was mostly too low, and came within a quarter of the measured ordering temperature for 7 of 9 in our first test but only 1 of 11 in a second, where it gave 0.1 to 2 times the measured one, and it was far too high for a ferromagnetic iodide."}, "notes": ["The couplings are from the energies of collinear orders, with the relaxed crystal held. 25 runs were made, in cells of up to 36 atoms. The k-meshes have 40 to 96 points.", "The magnons are from linear spin-wave theory without anisotropy.", "The Curie–Weiss temperature is much rougher than an ordering temperature, and can have the wrong sign where couplings compete.", "A coupling's neighbours are the number of such pairs that an atom of its first site has, on average.", "With a U the couplings and magnons may still be too strong. Classical spins order too low, which can hide that in the temperature.", "The remaining notes are on the crystal's structure and ground state.", "The crystal's structure is within 0.1 Å of space group P312.", "r²SCAN+U can choose the wrong magnetic order, or give one to a crystal that really has none.", "With a U, an order of the d orbitals can distort a crystal far more than it really does."], "caution": "Some of these results are doubtful; see the notes after them.", "structure": {"cell": {"a": 4.968, "b": 5, "c": 5.41, "alpha": 89.95, "beta": 89.7, "gamma": 60.62}, "sites": [["Sr", "1a", 0, 0, 0], ["Co", "1a", 0.3296, 0.3277, 0.5007], ["Rh", "1a", 0.6657, 0.668, 0.5013], ["O", "1a", 0.0058, 0.6203, 0.3051], ["O", "1a", 0.0125, 0.3715, 0.6956], ["O", "1a", 0.3682, 0.0161, 0.3084], ["O", "1a", 0.3686, 0.6195, 0.6917], ["O", "1a", 0.6184, 0.0045, 0.6989], ["O", "1a", 0.6242, 0.3675, 0.3116]], "relaxed_in": "r²SCAN+U (U = 2.3 eV on Co)", "starting_structure": "a calculated one from the Alexandria database"}, "values": {"neel_temperature_K": 63, "mean_field_temperature_K": 103, "curie_weiss_temperature_K": -84, "model_keeps_the_order": true, "magnon_bandwidth_meV": 39, "fastest_magnon_speed_km_per_s": 9.6, "slowest_magnon_speed_km_per_s": 3.9, "mean_spins_with_what_they_induce_μB": {"Co": 1.0, "Rh": 3.0}, "chief_couplings": [{"pair": "Co–Rh", "distance_Å": 2.88, "neighbours": 1, "spins": "parallel", "J_meV": 3.0}, {"pair": "Co–Rh", "distance_Å": 2.88, "neighbours": 1, "spins": "opposed", "J_meV": -1.2}, {"pair": "Co–Rh", "distance_Å": 2.91, "neighbours": 1, "spins": "parallel", "J_meV": 6.9}, {"pair": "Co–Rh", "distance_Å": 5.7, "neighbours": 1, "spins": "opposed", "J_meV": -3.6}, {"pair": "Co–Co", "distance_Å": 4.97, "neighbours": 2, "spins": "parallel", "J_meV": 0.9}, {"pair": "Rh–Rh", "distance_Å": 4.97, "neighbours": 2, "spins": "parallel", "J_meV": -2.5}, {"pair": "Rh–Rh", "distance_Å": 5.0, "neighbours": 2, "spins": "opposed", "J_meV": -0.8}, {"pair": "Rh–Rh", "distance_Å": 5.03, "neighbours": 2, "spins": "opposed", "J_meV": -9.2}, {"pair": "Rh–Rh", "distance_Å": 5.41, "neighbours": 2, "spins": "opposed", "J_meV": -1.4}]}, "ground_state": {"method": "r²SCAN+U", "program": "dft", "energy_above_hull_meV_per_atom": 84, "magnetic_order": "antiferromagnetic"}, "notes_on_the_results": {"notes": ["They are fitted to E = −Σ J e·e over pairs of unit vectors, so a positive J favours parallel spins. There are 16 couplings, out to 6.1 Å, which take in those of longer bonds. Of the couplings, 7 are too small to tell from none, and taken as none. The fit has no separate term for 3 bonds within that reach, the shortest at 5.78 Å, so their couplings are either missing or taken in by others. The fit misses the energies by 0.56 meV per spin, where those energies span 21 meV per spin. So large a misfit could hide weak couplings that matter, so the results are rough.", "All of one atom's couplings add up to: Co +16.5, Rh +32.7 meV. In such a sum each counts as positive where it favours this order. In the model, parallel spins lie 16 meV per spin above this order, with the structure held.", "In the model this order is stable against every small turn, so no spiral, canting or other order lies lower.", "With the same couplings, quantum spins that all had one S would have mean-field and Curie–Weiss temperatures (S + 1)/S times as large as these classical ones. But the model's moments differ in size, and if the real spins do too, no such factor holds.", "The remaining notes are on the crystal's structure and ground state.", "The crystal's relaxation began in space group P312 with 9 atoms in the primitive cell, and didn't keep that symmetry.", "The crystal has moments on Rh, which has no U, and in our tests on such compounds the gap in r²SCAN+U was typically a third of HSE06's.", "The ground state leaves out spin–orbit coupling, which is strong on Rh, and can change or remove the moments, and with them the order and any gap."]}, "run_times": {"this_property": ["r²SCAN+U single point, 25 runs (spin-polarised): from 25 s (18 atoms, 96 k-points) to 82 s (36 atoms, 48 k-points) on 16 vCPUs (AMD EPYC), summing to 24 min.", "UppASD, classical Heisenberg Monte Carlo temperature scan with the model's ground state and spin waves (4 spins and 18 couplings per cell, supercells of some thousands of spins): 14 s on 16 vCPUs (Intel Xeon).", "Together these used 6.4 vCPU-hours."]}}